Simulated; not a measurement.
{"formula": "Na2Si2S5", "space_group": "Cmcm", "property": "electric field gradients and quadrupole couplings", "method": {"name": "r²SCAN", "program": "dft", "known_error": "In our tests on 74 crystals, 83 quadrupole couplings of various elements lay typically 10% from the measured ones, and within 25% four times in five, though small ones can be far off."}, "notes": ["The gradients are for atoms at rest. Vzz is the tensor's principal value of largest size. A coupling is the size of eQVzz/h, for the isotope's tabulated quadrupole moment Q (Stone, IAEA, INDC(NDS)-0833, 2021). A site's number counts its element's sites in the structure's order.", "The remaining notes are on the crystal's structure and ground state.", "The gap in r²SCAN is typically 20 to 30% too narrow, by our tests."], "structure": {"cell": {"a": 12.756, "b": 12.696, "c": 10.43}, "sites": [["Na", "8e", 0.1515, 0, 0], ["Na", "8g", 0.1616, 0.2554, 0.25], ["Si", "8f", 0, 0.2534, 0.5842], ["Si", "8g", 0.1352, 0.5519, 0.25], ["S", "4c", 0, 0.4526, 0.25], ["S", "4c", 0, 0.8453, 0.25], ["S", "8f", 0, 0.1593, 0.0768], ["S", "8g", 0.2331, 0.9599, 0.25], ["S", "16h", 0.1396, 0.3494, 0.5819]], "relaxed_in": "r²SCAN", "starting_structure": "a measured one from the Crystallography Open Database"}, "values": {"sites": {"Na1": {"Vzz_1e21_V_per_m2": -0.67, "asymmetry": 0.3, "Vzz_axis": "along c", "isotope": "23Na", "quadrupole_coupling_size_MHz": 1.68, "highest_NQR_line_MHz": 0.853}, "Na2": {"Vzz_1e21_V_per_m2": -0.91, "asymmetry": 0.34, "Vzz_axis": "at 19° to its shortest bond (to S)", "isotope": "23Na", "quadrupole_coupling_size_MHz": 2.3, "highest_NQR_line_MHz": 1.17}, "Si1": {"Vzz_1e21_V_per_m2": -2.59, "asymmetry": 0.11}, "Si2": {"Vzz_1e21_V_per_m2": -3.15, "asymmetry": 0.19}, "S1": {"Vzz_1e21_V_per_m2": -14.1, "asymmetry": 0.47, "isotope": "33S", "quadrupole_coupling_size_MHz": 23.6, "highest_NQR_line_MHz": 12.2}, "S2": {"Vzz_1e21_V_per_m2": -13.9, "asymmetry": 0.57, "isotope": "33S", "quadrupole_coupling_size_MHz": 23.4, "highest_NQR_line_MHz": 12.3}, "S3": {"Vzz_1e21_V_per_m2": 11.2, "asymmetry": 0.08, "isotope": "33S", "quadrupole_coupling_size_MHz": 18.8, "highest_NQR_line_MHz": 9.43}, "S4": {"Vzz_1e21_V_per_m2": 11.2, "asymmetry": 0.05, "isotope": "33S", "quadrupole_coupling_size_MHz": 18.7, "highest_NQR_line_MHz": 9.37}, "S5": {"Vzz_1e21_V_per_m2": -13.2, "asymmetry": 0.53, "isotope": "33S", "quadrupole_coupling_size_MHz": 22.2, "highest_NQR_line_MHz": 11.6}}}, "ground_state": {"method": "r²SCAN", "program": "dft", "energy_above_hull_meV_per_atom": 0, "magnetic_order": "none"}, "run_times": {"this_property": ["r²SCAN single point with electric field gradients (36 atoms, 54 k-points): 11 s on 16 vCPUs (AMD EPYC)."]}}